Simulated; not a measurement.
{"formula": "FeInO3", "space_group": "P6_3/mmc", "property": "dielectric response", "method": {"name": "r²SCAN+U (U = 2.5 eV on Fe) finite displacements for the vibrations and the Born charges, by forces and Berry phases, and HSE06 perturbation theory for the electronic permittivity, at 0 K, in its magnetic order and averaged over that order's domains", "program": "dft", "known_error": "In our tests of this method on magnetic insulators in which HSE06 gave a value, most of them with a U, the electronic permittivity was typically 5% from the measured one (12 crystals, whose mean errors reached 10%), and the static one typically 7% (15, many measured at room temperature, whose mean errors reached 21%)."}, "notes": ["The indices and the reflectance, at normal incidence, hold well below the gap and above the vibrations, and the polarisability is by Clausius and Mossotti's relation. A single permittivity is a mean over directions, and the single index and the reflectance follow from the mean electronic permittivity. The principal indices are listed lowest first, and the birefringence is their spread.", "Tensors have x along a and y in the plane of a and b, and a Born tensor is that of the atom at its site's listed position, with a row for each direction of the field. An element's sites are numbered in the structure's order.", "The listed frequencies are harmonic, at Γ and transverse, with each degenerate set given once. Stability away from Γ wasn't calculated.", "The remaining notes are on the crystal's structure and ground state.", "In our tests on oxides, the gap in r²SCAN with a U missed measured ones by 0.5 eV on average, and was about as often too wide as too narrow.", "r²SCAN+U can choose the wrong magnetic order, or give one to a crystal that really has none."], "caution": "Some of these results are doubtful; see the notes after them.", "values": {"static_permittivity": 14.3, "electronic_permittivity": 4.74, "ionic_permittivity": 9.56, "refractive_index": 2.18, "principal_refractive_indices": [2.175, 2.175, 2.183], "birefringence": 0.008, "reflectance_below_the_gap": 0.137, "electronic_polarisability_Å3_per_formula_unit": 7.83, "static_permittivity_tensor": [[11.0, 0, 0], [0, 11.0, 0], [0, 0, 20.9]], "electronic_permittivity_tensor": [[4.73, 0, 0], [0, 4.73, 0], [0, 0, 4.77]], "born_charges_e": [{"site": "Fe", "mean": 3.53, "tensor": [[3.21, 0, 0], [0, 3.21, 0], [0, 0, 4.17]]}, {"site": "In", "mean": 3.39, "tensor": [[3.47, 0, 0], [0, 3.47, 0], [0, 0, 3.23]]}, {"site": "O1", "mean": -2.26, "tensor": [[-2.65, 0, 0], [0, -2.65, 0], [0, 0, -1.48]]}, {"site": "O2", "mean": -2.33, "tensor": [[-2.02, 0, 0], [0, -2.02, 0], [0, 0, -2.96]]}], "infrared_active_frequencies_cm-1": [128, 203, 319, 362, 489, 540], "permittivity_that_each_adds": [0.0, 2.82, 2.0, 3.31, 0.56, 0.86], "other_optical_frequencies_cm-1": [79, 104, 152, 188, 363, 367, 367, 410, 540, 606, 614, 654], "highest_polar_longitudinal_frequency_cm-1": 661}, "structure": {"cell": {"a": 3.342, "c": 12.221}, "sites": [["Fe", "2c", "1/3", "2/3", 0.25], ["In", "2a", 0, 0, 0], ["O", "2b", 0, 0, 0.25], ["O", "4f", "1/3", "2/3", 0.0856]], "relaxed_in": "r²SCAN+U (U = 2.5 eV on Fe)", "starting_structure": "a measured one from the Crystallography Open Database"}, "ground_state": {"method": "r²SCAN+U", "program": "dft", "energy_above_hull_meV_per_atom": 11, "magnetic_order": "antiferromagnetic"}, "notes_on_the_results": {"notes": ["Perturbation theory here doesn't take r²SCAN with spin, so the electronic permittivity is HSE06's, on the same structure. The field's k-mesh was a little too coarse. So HSE06's response is corrected by half of the change that PBEsol+U shows from that mesh to a converged one, since HSE06's electronic permittivity changed by about that share in our tests. Uncorrected, the mean electronic permittivity is 4.71.", "Of the 9.56 that the ions add to the mean permittivity, 3.31 comes from the vibration at 362 cm⁻¹ (kinetic energy 82% O and 15% In), 2.82 from that at 203 cm⁻¹ (60% O and 35% In) and 2.00 from that at 319 cm⁻¹ (69% Fe and 23% O). The polar vibrations' mean frequency, weighted by what each adds and taken over inverse squares, is 283 cm⁻¹.", "The lowest optical vibration's kinetic energy is 86% In and 14% O, and the highest one's 86% O and 14% Fe.", "The structure's symmetry forbids piezoelectricity.", "For comparison, the crystal was relaxed again and calculated wholly in PBEsol, with a U of 3.5 eV on Fe. Its volume there is 0.3% smaller. That gives a mean electronic permittivity of 6.25 and a static one of 16.5, with the lowest vibration at 75 cm⁻¹. That relaxation, and any run in PBEsol with phonons or Berry phases, count in this record's times, but not in its values.", "The remaining notes are on the crystal's structure and ground state.", "A non-collinear magnetic order, of which none was calculated, is likely to be lower.", "In its magnetic order, a distortion shifts atoms by up to 0.02 Å, which is averaged out in the structure that is given."]}, "run_times": {"this_property": ["r²SCAN+U finite-difference Γ-point phonons with their ground state (40 atoms, 36 k-points, spin-polarised): 32 min on 16 vCPUs (AMD EPYC).", "r²SCAN+U single point with Berry-phase polarisation, 18 runs (40 atoms, 75 k-points, spin-polarised): 2.5 to 7.7 min each on 16 vCPUs (AMD EPYC), summing to 1.9 h.", "HSE06 single point (40 atoms, 12 k-points, spin-polarised): 49 s on 16 vCPUs (AMD EPYC).", "HSE06 DFPT permittivity and Born charges with their ground state (40 atoms, 12 k-points, spin-polarised): 43 min on 32 vCPUs (AMD EPYC).", "PBEsol+U single point (40 atoms, 24 k-points, spin-polarised): 25 s on 4 vCPUs (AMD EPYC).", "PBEsol+U single point, 2 runs (40 atoms, 80 k-points, spin-polarised): 23 to 25 s each on 16 vCPUs (AMD EPYC).", "PBEsol+U single point with band energies, 6 runs (40 atoms, 80 k-points, spin-polarised): from 19 s (bands at 6 k-points) to 51 s (bands at 59 k-points) on 16 vCPUs (AMD EPYC), summing to 3.3 min.", "PBEsol+U DFPT permittivity and Born charges with their ground state (40 atoms, 12 k-points, spin-polarised): 5.8 min on 16 vCPUs (AMD EPYC).", "PBEsol+U DFPT permittivity and Born charges with their ground state (40 atoms, 48 k-points, 192-point k-mesh for the field's response in a reduced basis, spin-polarised): 12 min on 32 vCPUs (AMD EPYC).", "PBEsol+U relaxation (40 atoms, 24 k-points, spin-polarised, 6 steps): 21 s on 16 vCPUs (AMD EPYC).", "PBEsol+U DFPT Γ-point phonons, permittivity and Born charges with their ground state (40 atoms, 48 k-points, 192-point k-mesh for the field's response in a reduced basis, spin-polarised): 58 min on 32 vCPUs (AMD EPYC).", "Together these used 102 vCPU-hours."]}}